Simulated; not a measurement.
{"formula": "RbNa3Ca4Cl12", "space_group": "Im-3", "property": "spin–orbit splittings at the band edges", "method": {"name": "r²SCAN with spin–orbit coupling", "program": "dft", "known_error": "In our tests on 11 semiconductors with no atom heavier than tellurium, r²SCAN's split-off energies were typically 5% under the measured ones (in Carrier and Wei, arXiv:cond-mat/0403409), while its gaps are usually too narrow, and its spin splittings have had only one test against measurement (Sakano et al., arXiv:1205.3005)."}, "notes": ["The bands, and so the gap, were made self-consistent with spin–orbit coupling, with no atom moved.", "The crystal has an inversion, which with time reversal keeps every level twofold, so no band's spins are split.", "The remaining notes are on the crystal's structure and ground state.", "The gap of a halide in r²SCAN+rVV10 is typically 25 to 35% too narrow, by our tests."], "structure": {"cell": {"a": 10.226}, "sites": [["Rb", "2a", 0, 0, 0], ["Na", "6b", 0, 0.5, 0.5], ["Ca", "8c", 0.25, 0.25, 0.25], ["Cl", "24g", 0, 0.1818, 0.3045]], "relaxed_in": "r²SCAN+rVV10", "starting_structure": "a calculated one from the Alexandria database"}, "values": {"r²SCAN_gap_without_the_coupling_eV": 6.15, "r²SCAN_gap_with_the_coupling_eV": 6.13, "valence_top_at": "H", "conduction_bottom_at": "Γ", "valence_spin_splitting_meV": 0, "valence_spin_splitting_coefficient_α_eV_Å": 0, "conduction_spin_splitting_meV": 0, "conduction_spin_splitting_coefficient_α_eV_Å": 0}, "ground_state": {"method": "r²SCAN+rVV10", "program": "dft", "energy_above_hull_meV_per_atom": 24, "magnetic_order": "none"}, "notes_on_the_results": {"notes": ["Without the coupling, the valence edge at H is a threefold level. With it, the second pair of levels there lies 26 meV lower than the first, and the third 26 meV lower. The closest fit to one threefold level has a split-off energy of 26 meV, with the reverse of the coupling's sign in p orbitals. That doesn't count as a value, since without the coupling another level lies only 228 meV beyond it, and may be among those pairs.", "Without the coupling, the conduction edge isn't a threefold level that lies clear of the other bands, so it gets no split-off energy."]}, "run_times": {"this_property": ["r²SCAN single point, 2 runs (20 atoms): 8 s (3×3×3 k-mesh) and 13 s (5×5×5 k-mesh) on 4 vCPUs (Intel Xeon).", "r²SCAN single point with band energies (20 atoms, 3×3×3 k-mesh, bands at 25 k-points): 12 s on 16 vCPUs (Intel Xeon).", "r²SCAN single point with band energies (20 atoms, 3×3×3 k-mesh, bands at 14 k-points): 13 s on 4 vCPUs (Intel Xeon).", "r²SCAN+SOC single point with band energies (20 atoms, 3×3×3 k-mesh, with a search for the band edges over many further k-points): 11 s on 16 vCPUs (Intel Xeon).", "Together these used 8.4 vCPU-minutes."]}}